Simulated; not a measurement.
{"what": "Modifying a surface, as before an etch: N replaced by 3 F, on GaN(0001), with three F for every four top Ga atoms", "coverage": "6 exchanges in the cell, which is 5.7 per nm², or 1/2 for each (1×1) cell of the unreconstructed face", "series": "The coverage changes, through 1, 2, 3, 4 and 6 in the cell.", "method": "Plane-wave PAW DFT in our DFT code, with a smooth cutoff centred on 570 eV, a Γ-centred 2×2 mesh, a dipole correction, and Gaussian smearing of 0.02 eV, extrapolated to zero. Slabs and gases were relaxed in r²SCAN+rVV10. RPBE, rev-vdW-DF2 and HSE06 are single points on the r²SCAN+rVV10 structures and lattice, and of those only rev-vdW-DF2 has dispersion. The cell keeps the untreated lattice, so a modified layer can be strained. Energies have no zero-point, thermal or spin–orbit terms, and none is a barrier. Each slab's energy had a search for lower electronic states, spin-polarised ones included (a lighter one in HSE06). Each gas is the lowest of a few shapes, in each functional's own lowest spin, which needn't be the measured ground state.", "starting_surface": "Ga₄₈F₉H₉N₄₈, over 104.9 Å². The slab was cut from the bulk crystal, with 4 bilayers, and H on three in four of the back's N atoms, which fills its bands. The lowest 2 bilayers and those H are held. The top's arrangement is the lowest in DFT of several that annealing with the learned potential PET-MAD-S proposed. The slab is undoped, so the field of the crystal's spontaneous polarisation isn't screened by carriers. In the pattern that was calculated for this cell, two F in three lean into uneven bridges.", "search": "Basin hopping with short anneals, on the learned potentials PET-MAD-XS and PET-MAD-S (1.6), which have no spin, tried 14,930 structures, with the added atoms on the surface, in its bonds and beneath it. From the lowest, 200 more were tried on another learned potential. The lowest structures on like materials were also tried here, first on a learned potential. The surface's own atoms could move, but none was added or lost beyond the exchange, which fixes only the net composition. A structure didn't count if a molecule had come off, if two like added atoms had bonded, if one lay among the held atoms, or if it stood over 6 Å above the starting top. DFT calculated 20 of them and relaxed 16, with PET-MAD-S choosing the optimiser's steps. The lowest in this cell needn't be the real surface's form, nor one that it can reach.", "known_errors": "This surface's values haven't been checked against measurements. On elemental metals, r²SCAN+rVV10 overbound 14 measured adatoms by a mean 12% of their bonds (0.41 eV), and RPBE erred by 5%. Against nine measured enthalpies of reactions among main-group gases, the bare electronic energies were off by a mean 2% (0.16 eV) in r²SCAN+rVV10, 8% in RPBE, 5% in rev-vdW-DF2 and 2% in HSE06. Against four of tungsten's fluorides, which also lack spin–orbit coupling, r²SCAN+rVV10 overbound by a mean 7% (0.9 eV). Removal energies haven't been checked against measurements, and aren't etch rates. They can jump by several eV between coverages, with how well the hole heals. Of about 1,600 whose remaining atoms another calculation also reached, a fifth were over 10% lower with the rest in its lowest known form. RPBE's removal energies can be far below the others'. In one test each on Si, TiN and HfO₂, relaxing the slabs in RPBE at its own volume raised them by 1, 5 and 19% (up to 0.65 eV), which closed under a fifth of that difference. A second search, twice as hard and from another seed, ended over 0.05 eV a cell above or below the first in 3 of 78 plain overlayers, and in 33 of 76 rebuilt layers. Those 33 differed by a median 3% of the mean reaction energy (0.04 eV), and four by over 10%. On the same structures and one k-point, VASP differed from our DFT code by a mean 0.7% in both 173 reaction energies (0.01 eV) and 100 removal energies (0.03 eV). Lower structures can still have been missed. A rebuilt layer's shift of levels depends on the structure that its search ended in, which all the methods share. In 76 such layers a second search moved it by a mean 22% (0.24 eV) in r²SCAN+rVV10, and by up to 2 eV, with a change of sign. It moved 78 plain overlayers' shifts by a mean 4%, and seven of those by 0.05 to 0.5 eV.", "lowest_structure_in_r²SCAN+rVV10": "Back bonds broken in the cell, besides those of the atoms that were exchanged: 3 (2 of them to the starting surface's bridging OH, NHₓ or F). Added atoms that lie beneath a neighbour: 10. Atoms other than H, N, O, S and halogens that lie over 1.2 Å from the starting places that they best match: 4 Ga (up to 4.5 Å; 2 lifted by over 1.5 Å, and at most 4.1). New bonds among the surface's own atoms: 2 Ga–F.", "reaction_energies_eV (negative is downhill)": [{"reaction": "N(surface) + 3 HF(g) → 3 F(surface) + NH₃(g)", "mean_from_the_starting_surface": {"r²SCAN+rVV10": -2.64, "RPBE": -1.54, "rev-vdW-DF2": -2.0, "HSE06": -2.05}, "methods_on_its_sign": "they agree", "mean_from_4_to_6_in_the_cell": {"r²SCAN+rVV10": -2.01, "RPBE": -1.54, "rev-vdW-DF2": -1.57, "HSE06": -1.7}}, {"reaction": "N(surface) + 3/2 F₂(g) → 3 F(surface) + 1/2 N₂(g)", "mean_from_the_starting_surface": {"r²SCAN+rVV10": -10.08, "RPBE": -8.83, "rev-vdW-DF2": -9.29, "HSE06": -9.67}, "methods_on_its_sign": "they agree"}], "taking_off_an_atom": {"about": "The energy to take one atom of the surface into the gas, alone or with ligands from within 5 Å. PET-MAD-S ranked up to 12 unlike atoms that have enough within that reach, mostly with only their own and the nearest others, and DFT relaxed what the easiest of those left behind. That had no further search, so each value is an upper bound on its reaction's energy in this cell. A lone atom was taken from a modified site. Bonds and moves are net changes, since a like atom can drop into the hole. Only these products were tried.", "from_this_surface": [{"leaves_as": "GaF₃(g)", "its_unpaired_electrons_in_r²SCAN+rVV10": 0, "energy_eV": {"r²SCAN+rVV10": 2.27, "RPBE": 0.38, "rev-vdW-DF2": 1.51, "HSE06": 1.39}, "methods_on_the_sign": "they agree", "bonds_cut": {"Ga–F": 4}, "its_ligands": "It had 3 of its 3 ligands already.", "atoms_tried": 3, "largest_move_of_the_rest_Å": 0.63}]}, "the_modified_layer": {"about": "All in r²SCAN+rVV10, as means over each group. For the surface's own atoms, two numbers are the values before and after the modification. Bonds are judged by distance. A back bond joins two of the starting surface's atoms, other than H and terminal groups, and counts as broken once it's 25% longer or another atom has gone into it. ICOHP (more negative for a stronger covalent bond, and not a bond energy) and the bond order ICOBI come from our DFT code's own, still provisional projection, and compare only between bonds of the same elements. Bader's charges are left out where their basins are in doubt. Löwdin's depend on the projection, and show only trends. The starting surface already has atoms like the added ones, so which count as added, here and in the structure, goes only by matching their places, and differs from the net change. That also counts any contact that has only slipped across our limit for a bond, with hardly a move.", "added_atoms": [{"atoms": "10 F, bonded to 2 Ga, with at least one of those over 0.6 Å above it", "height_over_those_Å": 0.14, "Bader_charge_e": -0.76, "Löwdin_charge_e": -0.43, "F–Ga": {"length_Å": 1.926, "range_Å": [1.81, 2.14], "ICOHP_eV": -4.53, "ICOBI": 0.39}}, {"atoms": "5 F, bonded to 2 Ga", "height_over_those_Å": 1.0, "Bader_charge_e": -0.74, "Löwdin_charge_e": -0.43, "F–Ga": {"length_Å": 1.934, "range_Å": [1.84, 2.06], "ICOHP_eV": -4.39, "ICOBI": 0.38}}, {"atoms": "3 F, bonded to 1 Ga", "height_over_those_Å": 1.37, "Bader_charge_e": -0.73, "Löwdin_charge_e": -0.47, "F–Ga": {"length_Å": 1.751, "range_Å": [1.71, 1.82], "ICOHP_eV": -7.03, "ICOBI": 0.67}}], "net_change_in_the_count_of_F_atoms, by_their_bonds_to_atoms_other_than_H": {"F with 2": 18}, "lowest_and_highest_added_atom_over_the_starting_top_Å": [-2.75, 3.88], "mean_distance_to_the_nearest_like_added_atom_Å": {"F": 2.63}, "the_surface's_atoms": [{"atoms": "9 Ga, bonded to 1 F of the added atoms", "rise_Å": -0.02, "Bader_charge_e": [1.71, 1.8], "change_of_Löwdin_charge_e": 0.1, "back_bonds_an_atom": {"before": 3.9, "kept": 2.9, "broken": 0.1, "lost_in_the_exchange": 0.9}, "kept_back_bonds": {"to": "F, N", "length_Å": [1.944, 1.912], "ICOHP_eV": [-5.64, -6.04], "ICOBI": [0.655, 0.693]}}, {"atoms": "5 Ga, bonded to 2 F of the added atoms", "rise_Å": 0.67, "Bader_charge_e": [1.79, 2.05], "change_of_Löwdin_charge_e": 0.19, "back_bonds_an_atom": {"before": 4.2, "kept": 2.4, "broken": 0.2, "lost_in_the_exchange": 1.6, "new": {"F": 0.4}}, "kept_back_bonds": {"to": "F, N", "length_Å": [2.01, 1.969], "ICOHP_eV": [-4.62, -4.87], "ICOBI": [0.518, 0.506]}}, {"atoms": "1 Ga, bonded to 3 F of the added atoms", "rise_Å": 0.26, "Bader_charge_e": [1.78, 2.0], "change_of_Löwdin_charge_e": 0.15, "back_bonds_an_atom": {"before": 3.0, "kept": 2.0, "lost_in_the_exchange": 1.0}, "kept_back_bonds": {"to": "N", "length_Å": [1.96, 2.022], "ICOHP_eV": [-5.54, -4.9], "ICOBI": [0.653, 0.573]}}, {"atoms": "1 lifted Ga, bonded to 3 F of the added atoms", "rise_Å": 2.69, "Bader_charge_e": [1.79, 2.17], "change_of_Löwdin_charge_e": 0.39, "back_bonds_an_atom": {"before": 5.0, "kept": 2.0, "broken": 1.0, "lost_in_the_exchange": 2.0}, "kept_back_bonds": {"to": "F", "length_Å": [2.177, 1.931], "ICOHP_eV": [-2.51, -4.39], "ICOBI": [0.253, 0.39]}}, {"atoms": "1 Ga, bonded to 4 F of the added atoms", "rise_Å": 0.55, "Bader_charge_e": [1.8, 2.1], "change_of_Löwdin_charge_e": 0.23, "back_bonds_an_atom": {"before": 4.0, "kept": 2.0, "lost_in_the_exchange": 2.0}, "kept_back_bonds": {"to": "F, N", "length_Å": [1.947, 1.955], "ICOHP_eV": [-4.96, -4.92], "ICOBI": [0.52, 0.513]}}, {"atoms": "1 lifted Ga, bonded to 4 F of the added atoms", "rise_Å": 4.1, "Bader_charge_e": [1.8, 2.17], "change_of_Löwdin_charge_e": 0.43, "back_bonds_an_atom": {"before": 4.0, "kept": 1.0, "lost_in_the_exchange": 3.0}, "kept_back_bonds": {"to": "F", "length_Å": [1.956, 1.91], "ICOHP_eV": [-4.29, -4.44], "ICOBI": [0.4, 0.401]}}], "broken_back_bonds_in_the_cell": 3}, "levels_eV": {"about": "The edges are the highest filled and lowest empty levels on the mesh, from the vacuum over the top face. The whole slab's are often states of its untreated back, so the upper half's take only levels with a third or more of their weight above about the starting slab's middle, and can jump by 1 eV or more as a level crosses that share. They are a thin slab's, which may be surface states, and aren't the bulk's ionisation energy or electron affinity.", "edges": {"r²SCAN+rVV10": {"before": {"whole_slab": [-8.38, -5.87], "upper_half": [-8.38, -5.87]}, "after": {"whole_slab": [-8.4, -6.48], "upper_half": [-8.4, -5.55]}}, "HSE06": {"before": {"whole_slab": [-8.98, -5.65], "upper_half": [-8.98, -4.97]}, "after": {"whole_slab": [-9.13, -6.38], "upper_half": [-9.13, -5.5]}}}, "rise_of_the_vacuum_level_over_the_held_atoms'_potential": {"r²SCAN+rVV10": 0.72, "RPBE": 0.66, "rev-vdW-DF2": 0.64, "HSE06": 0.81}}, "other_structures": {"others_that_r²SCAN+rVV10_relaxed_to_within_0.01_to_0.2_eV_a_cell": 5}, "structure": {"about": "Relaxed in r²SCAN+rVV10, in Cartesian Å, and without its 57 deepest atoms.", "cell": [[11.006, 0.0, 0.0], [-5.503, 9.531, 0.0], [0.0, 0.0, 31.0]], "added": ["F -0.63 6.83 17.05", "F 3.95 5.62 14.77", "F 1.40 7.56 14.71", "F -1.14 8.05 14.56", "F -1.07 5.37 14.41", "F -3.14 8.96 13.07", "F 1.62 4.92 12.90", "F 8.35 1.41 12.71", "F 5.45 3.20 12.69", "F 5.34 6.59 12.66", "F 2.77 2.60 12.52", "F -0.47 4.54 11.45", "F 9.02 2.75 10.53", "F -2.03 6.53 10.53", "F 3.84 6.44 10.51", "F 1.03 8.08 10.49", "F 3.94 3.23 10.45", "F 1.68 4.53 10.42"], "others": ["Ga -0.12 6.69 15.43", "F 1.23 5.34 15.39", "Ga 2.45 6.11 14.10", "F 4.45 0.98 13.40", "F -0.18 2.62 13.01", "F -3.05 6.42 12.90", "F 5.15 9.39 12.86", "F 8.29 3.92 12.81", "Ga -1.22 8.76 12.77", "F 0.75 9.05 12.76", "F 2.96 7.39 12.76", "Ga -1.55 5.38 12.64", "F -0.59 6.98 12.41", "Ga 1.19 3.30 11.87", "Ga 10.04 1.32 11.75", "Ga 4.49 1.83 11.69", "Ga 4.49 7.97 11.65", "Ga 6.96 3.26 11.58", "Ga 7.34 0.19 11.47", "Ga 6.76 6.39 11.45", "Ga 1.79 0.06 11.38", "N 3.67 0.17 10.94", "N 0.77 1.66 10.83", "N 6.32 1.64 10.78", "N 3.57 9.41 10.75", "N 6.31 8.06 10.71", "N 6.81 4.79 10.61", "Ga 3.70 0.01 8.98", "Ga 0.89 1.58 8.89", "Ga 6.39 1.61 8.86", "Ga 3.65 9.51 8.84", "Ga 6.45 4.77 8.82", "Ga -4.60 7.98 8.81", "Ga -1.87 6.37 8.72", "Ga 0.96 4.74 8.71", "Ga 9.14 3.14 8.70", "Ga 3.69 6.36 8.68", "Ga 0.91 7.97 8.68", "Ga 3.68 3.17 8.63", "N -0.91 4.75 8.22", "N 1.86 0.03 8.19", "N -0.93 7.95 8.17", "N 1.83 6.35 8.15", "N 4.58 1.56 8.14", "N 10.09 1.57 8.14", "N 7.33 0.03 8.13", "N 1.83 3.14 8.12", "N 4.60 4.77 8.12", "N 4.58 7.95 8.12", "N 7.33 3.16 8.12", "N 7.32 6.38 8.11"]}, "run_times": ["r²SCAN+rVV10 relaxation of the starting surface in our DFT code, with other functionals' single points (114 atoms): 426 s on 16 vCPUs (AMD EPYC).", "r²SCAN+rVV10 relaxations of a gas in our DFT code, with other functionals' single points, 5 runs (2 to 4 atoms): 56 to 1,851 s each on 8 vCPUs (AMD EPYC, Intel Xeon).", "r²SCAN+rVV10 relaxations with the treatment undone, in our DFT code (114 atoms): 731 s on 16 vCPUs (Intel Xeon).", "HSE06 single points in our DFT code, from r²SCAN+rVV10's states, 2 runs (114 to 126 atoms): 50 to 92 s each on one H100.", "basin hopping on the learned potentials PET-MAD-XS and PET-MAD-S (1.6), 2 runs (126 atoms): 3,600 to 4,790 s each on 16 vCPUs (AMD EPYC, Intel Xeon).", "random changes to structures, with no calculation: 11 s on 4 vCPUs (Intel Xeon).", "relaxations with a learned potential, and not DFT, 2 runs (126 atoms): 2 to 68 s each on one shared H100.", "r²SCAN+rVV10 relaxations of a coverage's candidates in our DFT code, with other functionals' single points (126 atoms): 2,407 s on 16 vCPUs (AMD EPYC).", "r²SCAN+rVV10 relaxations of the surfaces that products leave behind, in our DFT code, with other functionals' single points (122 atoms): 1,061 s on 16 vCPUs (Intel Xeon)."]}